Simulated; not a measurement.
{"property": "core-level binding energies and their shifts (XPS)", "surface": "amorphous SiO₂ with 4.1 OH per nm²", "species": "BuNH2 (butylamine), adsorbed whole. No atom of it is within bonding distance of the surface. It donates 1 hydrogen bond and accepts 1 hydrogen bond.", "structure_from": "r²SCAN+rVV10 in our DFT code relaxed it, after a search with a learned potential. It's the lowest structure found in which the adsorbate stays whole, and its reactions, which may lead lower, weren't searched for. In that functional it lies at -1.31 eV from the clean slab and the free adsorbate.", "series": ["Core levels after adsorption of ammonia and the primary amines, RNH2, on amorphous SiO₂ with 4.1 OH per nm², changing the group R", "Core levels after adsorption of butyl compounds, BuX, on amorphous SiO₂ with 4.1 OH per nm², changing the head group X", "Core levels after adsorption of BuNH2 on hydroxylated amorphous oxides, changing the oxide", "Core levels after adsorption of BuNH2 on the metals, nitrides and oxides that meet in selective deposition, changing the surface", "Core levels after adsorption of BuNH2 on amorphous SiO₂, changing how the surface is ended"], "slab": "The slab was cut from a glass that the learned potential PET-MAD-S 1.6 quenched from the melt, and that r²SCAN+rVV10 relaxed to zero stress. Its lower part is held, and the cut bonds there are capped with H or OH. That potential chose which silanols to condense, and annealed the top, and r²SCAN+rVV10 then chose among several forms. Here its cell has 60 O, 29 Si, 23 H, 4 C and N in all, on 1.45 nm², which makes 0.69 of the added species per nm². This is one patch of 1.5 nm² of one glass, whose sites differ from each other and from other patches'. It has strained small rings, and hollows about 5 Å deep. The clean face is metastable, as a rearranged form of a slab of 101 atoms lies about 1.6 eV lower in r²SCAN+rVV10.", "definition": "A binding energy is the energy that takes one electron out of that atom's core shell, with the other electrons relaxed and the nuclei held, as in the main line of an X-ray photoelectron spectrum (XPS). It counts from the clean face's vacuum level, with the substrate's own lines held where they are on the clean face, as spectra are aligned in practice. A measured spectrum counts from the sample's Fermi level, and so lies several eV lower, so it's the distances between the lines here, the substrate's included, that compare with one. A shift is this line less the other, so that a positive one is a higher binding energy. Its initial-state part is the change in the depth of the shell's Kohn–Sham level without a hole, and its final-state part is the rest, which is negative where the hole is better screened. Satellites, multiplets and vibrations are left out.", "method": "Plane-wave PAW DFT in VASP 6.6.1, in r²SCAN, HSE06 and PBEsol, all on that one structure, with a cutoff of 450 eV, real-space projectors, Gaussian smearing of 0.05 eV, the Γ point, and the Coulomb kernel cut off across the vacuum. The PAW files are O, Si_GW, H, C and N_GW. Each energy is the difference of two self-consistent total energies, with and without the hole (ΔSCF). The hole is spherical and has no spin, and the rest of the core is frozen. The runs have no spin. The electron leaves the slab. Our own classical correction turns the thin slab, with a hole in every cell, into a thick solid with one hole. It treats the hole as a charge in a layered dielectric (after Komsa and Pasquarello, Phys. Rev. Lett. 110, 095505, 2013), whose permittivity is the slab's own answer to a field in r²SCAN. With a hole the bands' fillings are held, with few or no empty bands, so VASP's warnings of too few bands and of their order are expected. The energy is minimised until a step gains under 3 meV, or for at most 16 steps (twice, if those still gain over 30), in PBEsol from the ground state's orbitals, and then in each other functional from the last one's. That aims at the state which grows out of the ground state, though where the hole pulls an empty level down, electrons can drift into it. Charges are Bader's, from critic2, and count the hole's own. They're only a rough guide to a shift, since a hole makes its atom's basin swell, and the border between two atoms of one element moves easily. So a species' gain of Bader electrons overstates what the hole draws from the slab, most of all where its atom is bonded to the surface. A bond here is a distance within about 0.4 Å of the sum of two covalent radii.", "scale": "The calculation gives only differences, so each functional is made to match one measured line of each element, which no shift depends on: N 1s at 405.52 eV in NH3 gas (as given by Jana and Herbert, 2023); C 1s at 290.84 eV in CH4 gas (as given by Wang and Chong, 2025); O 1s at 539.9 eV in H2O gas (as given by Ozaki et al., 2016); Si 2p3/2 at 107.1 eV in SiH4 gas (our estimate from the 107.3 eV that Ozaki et al., 2016 give for Si 2p, which we take for the doublet's centre).", "known_errors": "Our lab check was on OH, water and small molecules on oxides, half of them on TiO₂. r²SCAN missed 14 measured shifts between two lines of one element in one sample by 0.30 eV on average, or 11% of their mean size (HSE06 by 0.31 eV and PBEsol by 0.29 eV), and by 1.1 at most, and had the right sign in 14 of the 14 of 0.2 eV or more. It missed 4 distances between lines of unlike elements by 0.34 eV on average, or 0.16% (HSE06 by 0.26 eV and PBEsol by 0.53 eV), and by 0.5 at most. That met our own marks. It had no case like this one, with such a species on this sort of substrate, so these values' errors may be larger. On the molecules by which we chose the PAW files, r²SCAN's shifts differed on average from those of all-electron PySCF, whose whole core relaxes, by 0.04 eV for N (1%; 8 molecules; 0.02 eV in the final-state part alone), 0.05 eV for C (1%; 10 molecules; 0.03 eV in the final-state part alone), 0.03 eV for O (2%; 8 molecules; 0.05 eV in the final-state part alone) and 0.18 eV for Si (7%; 6 molecules; 0.11 eV in the final-state part alone). In tests on a few insulators and semiconductors, a line moved by 0.03 eV on average and 0.16 at most with the holes twice as far apart, at the same coverage (21 holes, in PBEsol); by 0.03 eV on average and 0.10 at most with a thicker slab (9 holes, in PBEsol); by 0.01 eV on average and 0.08 at most with a finer k-mesh (15 holes, in PBEsol); by 0.03 eV on average and 0.13 at most with a cutoff of 600 eV and exact projectors (9 holes, in r²SCAN). Between our thin slabs of one compound, the distance of the substrate's own lines from each other varies by up to about 0.4 eV (0.7 in SrTiO₃). No shift of a surface species from a free molecule was checked against measurements, and such a one also has the error of the face's vacuum level. The lines are for this coverage, and include the field of the species in the other cells. In three PBEsol tests outside metals, a quarter of the coverage moved a line by 0.14 to 0.37 eV, or 14 to 27% of the species' change to the vacuum level. A line also depends on its structure: bonds 0.02 Å shorter moved one molecule's Hf 4f by 0.22 eV.", "substrate": {"about": "Its own lines are of a hole on one atom near the clean slab's middle, which is only 5 Å under its outermost atoms, moved by their initial-state shifts to the mean of that element's atoms there.", "binding_energy_eV": {"Si 2p3/2": {"r²SCAN": 108.86, "HSE06": 108.91, "PBEsol": 108.59}, "O 1s": {"r²SCAN": 538.2, "HSE06": 538.17, "PBEsol": 538.16}}, "standard_deviation_of_those_atoms'_levels_in_r²SCAN_eV": {"Si": 0.18, "O": 0.16}, "electronic_permittivity_in_the_slab's_middle_in_r²SCAN": 2.3, "change_of_the_vacuum_level_from_the_clean_face's_in_r²SCAN_eV": -0.07}, "lines": [{"line": "N 1s", "atom": "N1", "which_is": "N in BuNH2 (which has no bond to the surface), bonded to 2 H and C", "atoms_like_it_with_itself": 1, "bond_lengths_ang": {"H": [1.02, 1.02], "C": [1.48]}, "hydrogen_bonds": ["accepted from O, 1.42 Å from the H", "donated to O, 2.00 Å from the H"], "height_over_the_clean_face's_outermost_heavy_atom_ang": -0.5, "binding_energy_eV": {"r²SCAN": 405.15, "HSE06": 405.16, "PBEsol": 405.14}, "shifts": [{"from": "free BuNH2's N bonded to 2 H and C", "eV": {"r²SCAN": 0.4, "HSE06": 0.37, "PBEsol": 0.34}, "initial-state_part_in_r²SCAN_eV": 1.48, "final-state_part_in_r²SCAN_eV": -1.08}], "in_r²SCAN": {"bader_charge_without_and_with_the_hole_e": [-1.22, -1.25], "species'_gain_of_bader_electrons_with_the_hole": 0.17, "correction_for_the_hole's_images_already_included_eV": 2.29}}, {"line": "C 1s", "atom": "C2", "which_is": "C in BuNH2 (which has no bond to the surface), bonded to 2 H, N and C", "atoms_like_it_with_itself": 1, "bond_lengths_ang": {"H": [1.09, 1.1], "N": [1.48], "C": [1.52]}, "height_over_the_clean_face's_outermost_heavy_atom_ang": 0.6, "binding_energy_eV": {"r²SCAN": 291.36, "HSE06": 291.4, "PBEsol": 291.34}, "shifts": [{"from": "free BuNH2's C bonded to 2 H, N and C", "eV": {"r²SCAN": 0.1, "HSE06": 0.11, "PBEsol": 0.04}, "initial-state_part_in_r²SCAN_eV": 0.79, "final-state_part_in_r²SCAN_eV": -0.69}], "in_r²SCAN": {"bader_charge_without_and_with_the_hole_e": [0.33, -0.74], "species'_gain_of_bader_electrons_with_the_hole": 0.09, "correction_for_the_hole's_images_already_included_eV": 2.39}}, {"line": "C 1s", "atom": "C3", "which_is": "C in BuNH2 (which has no bond to the surface), bonded to 3 H and C", "atoms_like_it_with_itself": 1, "bond_lengths_ang": {"H": [1.09, 1.09, 1.09], "C": [1.52]}, "height_over_the_clean_face's_outermost_heavy_atom_ang": -1.3, "binding_energy_eV": {"r²SCAN": 289.48, "HSE06": 289.48, "PBEsol": 289.44}, "shifts": [{"from": "free BuNH2's C bonded to 3 H and C", "eV": {"r²SCAN": -1.07, "HSE06": -1.09, "PBEsol": -1.14}, "initial-state_part_in_r²SCAN_eV": -0.17, "final-state_part_in_r²SCAN_eV": -0.9}], "in_r²SCAN": {"bader_charge_without_and_with_the_hole_e": [0.02, -1.08], "species'_gain_of_bader_electrons_with_the_hole": 0.06, "correction_for_the_hole's_images_already_included_eV": 2.23}}, {"line": "C 1s", "atom": "C4", "which_is": "C in BuNH2 (which has no bond to the surface), bonded to 2 H and 2 C", "atoms_like_it_with_itself": 2, "bond_lengths_ang": {"H": [1.1, 1.1], "C": [1.52, 1.53]}, "height_over_the_clean_face's_outermost_heavy_atom_ang": -0.8, "binding_energy_eV": {"r²SCAN": 289.87, "HSE06": 289.89, "PBEsol": 289.88}, "shifts": [{"from": "free BuNH2's C bonded to 2 H and 2 C (the one at 290.58 eV in r²SCAN, 1.52 and 1.52 Å from its heavy neighbours)", "eV": {"PBEsol": -0.77}, "initial-state_part_in_r²SCAN_eV": 0.1, "final-state_part_in_r²SCAN_eV": -0.81}], "in_r²SCAN": {"bader_charge_without_and_with_the_hole_e": [0.02, -1.05], "species'_gain_of_bader_electrons_with_the_hole": 0.07, "range_of_the_like_atoms'_initial-state_shifts_from_this_one_eV": [0.0, 0.22], "correction_for_the_hole's_images_already_included_eV": 2.26}}], "agreement_of_the_functionals": {"shifts_whose_sign_they_agree_on": 3, "shifts_whose_sign_they_disagree_on": 0, "other_shifts_within_0.1_eV_of_zero_in_one_or_more": 1, "their_mean_span": "0.07 eV, or 11% of the shifts' mean size"}, "structure": {"about": "In Å, with z along the outward normal. The atoms with lines are numbered, and the rest of the species and the slab's nearest atoms follow.", "cell_ang": [[12.048, 0.0, 0.0], [-0.184, 12.041, 0.0], [0.0, 0.0, 22.0]], "atoms": ["N1 0.00 0.00 0.00", "C2 0.99 0.16 1.09", "C3 4.04 1.70 -0.77", "C4 3.05 0.63 -0.34", "C 2.06 1.16 0.70", "H 3.53 2.56 -1.22", "H 4.61 2.07 0.09", "H 4.75 1.31 -1.50", "H 2.52 0.26 -1.22", "H 3.58 -0.22 0.08", "H 1.58 2.08 0.32", "H 2.62 1.46 1.59", "H 1.45 -0.80 1.34", "H 0.44 0.51 1.97", "H 0.48 -0.07 -0.89", "H -0.53 -0.86 0.11", "H -0.95 1.06 0.02", "O -1.62 -2.53 0.08", "O 0.89 1.15 -3.04", "O -1.71 1.86 0.10", "O -5.73 -0.67 -2.18", "O -5.70 3.98 -0.29", "H -1.73 -3.13 0.82", "O 1.18 3.76 -1.99", "H -5.22 0.30 0.36", "O -4.90 2.63 -2.51", "O -2.10 -1.60 -2.27", "O -5.52 -0.62 0.48", "O 1.15 -1.50 -3.45", "O -4.41 1.69 -0.06", "O -8.71 3.61 -4.11", "Si -2.57 -2.74 -1.23", "Si 0.50 -0.10 -4.02", "O -6.63 -2.67 -0.71", "Si -4.57 3.04 -0.95", "O -0.64 4.33 -0.27", "H -5.79 4.91 -0.53", "Si -5.47 -1.55 -0.81", "Si 0.37 2.71 -2.95", "O -6.44 4.58 -3.19"]}, "run_times": ["the ground state of a slab in VASP, in PBEsol and then r²SCAN and then HSE06, with its answer to a field (117 atoms): 696 s on 16 vCPUs (AMD EPYC).", "a core hole of a slab in VASP, in PBEsol and then r²SCAN and then HSE06, 4 runs (117 atoms): 465 to 650 s each on 16 vCPUs (AMD EPYC)."]}